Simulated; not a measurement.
{"formula": "Th3PuO8", "space_group": "R-3m", "property": "Bader charges", "method": {"name": "r²SCAN+U (U = 1 eV on Pu), with Bader's analysis of the density", "program": "our DFT code", "known_error": "In our tests on over 100 crystals, our DFT code's and VASP's mean charges of an element differed by 0.01 e in the median, and by about 0.3 e at most, in perchlorates, where our DFT code's match a calculation with all the electrons."}, "notes": ["Sites are numbered by element in the order of the structure's list, and are given only where an element's atoms differ by 0.05 e or more.", "A Bader charge is not an oxidation state: in a salt it's usually smaller, and in an alloy it also counts how the atoms share the space.", "Our own script averages the atoms' charges, and gives any maximum of the density on a bond between two like atoms of a non-metal or metalloid to those atoms.", "The values leave out spin–orbit coupling.", "The remaining notes are on the crystal's structure and ground state.", "r²SCAN+U can choose the wrong magnetic order, or give one to a crystal that really has none."], "caution": "The crystal's structure or ground state is in some doubt; see the notes after the results.", "values": {"mean_charges_e": {"Th": 2.77, "Pu": 2.52, "O": -1.35}, "charges_of_unlike_sites_e": {"O1": -1.39, "O2": -1.29, "O3": -1.39, "O4": -1.36}, "mean_basin_volumes_Å3": {"Th": 17.0, "Pu": 15.7, "O": 13.1}}, "structure": {"cell": {"a": 3.927, "c": 38.517}, "sites": [["Th", "3a", 0, 0, 0], ["Th", "6c", 0, 0, 0.2486], ["Pu", "3b", 0, 0, 0.5], ["O", "6c", 0, 0, 0.0634], ["O", "6c", 0, 0, 0.1856], ["O", "6c", 0, 0, 0.3121], ["O", "6c", 0, 0, 0.4391]], "relaxed_in": "r²SCAN+U (U = 1 eV on Pu)", "starting_structure": "a guess, made by putting other elements into another crystal's structure, and relaxing or resizing it with learned potentials"}, "ground_state": {"method": "r²SCAN+U", "program": "our DFT code", "energy_above_hull_meV_per_atom": 8, "magnetic_order": "ferromagnetic", "kind_of_order_is_decided_in_this_method": false}, "notes_on_the_results": {"notes": ["The remaining notes are on the crystal's structure and ground state.", "The ground state's moments on plutonium are the spins alone, without the orbital moments that spin–orbit coupling brings. The real moments on plutonium, and their order, may be quite different, or they may vanish.", "The magnetic order is undecided, since the lowest states are too close to rank with confidence."]}, "run_times": {"this_property": ["Our DFT code, r²SCAN+U single point with Bader charges (12 atoms, 338 k-points, spin-polarised): 83 s on 4 vCPUs (Intel Xeon)."]}}